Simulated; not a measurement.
{"formula": "Mg3(BO3)2", "space_group": "Pnnm", "property": "relaxed structure and ground state", "method": {"name": "PBE0", "program": "dft", "in_general": "The crystal is relaxed with density functional theory in a plane-wave PAW code, using PBE0, a hybrid functional with a quarter of exact exchange, with spin. DFT starts from a learned potential's guess (PET-MAD or PET-OMat) where that lies near the starting structure, and from the starting structure too where the guess goes far. A few collinear magnetic orders are tried wherever a moment survives, and the relaxation keeps the starting symmetry unless such an order lowers it. All this is at 0 K, for perfectly ordered crystals, without zero-point energy, spin–orbit coupling, a Hubbard U or long-range dispersion forces. Here r²SCAN relaxes each crystal first and searches its magnetic orders. PBE0 then relaxes it again on a coarser k-mesh, and its energy is corrected to the usual mesh by the change that r²SCAN shows between the two. In HSE06, where we tested it, that leaves an error of about 2 meV per atom in an insulator, and up to 20 in a metal. Where both functionals give a crystal no moments and a gap of over 0.15 eV, and r²SCAN shows that the coarser mesh displaces its structure, that is corrected in the same way."}, "values": {"volume_Å3_per_atom": 9.28, "density_g_per_cm3": 3.1, "formation_energy_eV_per_atom": -2.764, "band_gap_eV": 8.01, "least_direct_gap_eV": 8.36, "magnetic_order": "none"}, "structure": {"cell": {"a": 4.496, "b": 5.394, "c": 8.416}, "sites": [["Mg", "2a", 0, 0, 0], ["Mg", "4f", 0, 0.5, 0.187], ["B", "4g", 0.4534, 0.2559, 0], ["O", "4g", 0.2517, 0.679, 0], ["O", "8h", 0.2019, 0.7044, 0.3614]], "relaxed_in": "PBE0", "starting_structure": "a measured one from the Crystallography Open Database", "before_relaxation": {"space_group": "Pnnm", "cell": {"a": 4.497, "b": 5.398, "c": 8.416}, "sites": [["Mg", "2a", 0, 0, 0], ["Mg", "4f", 0, 0.5, 0.1872], ["B", "4g", 0.4547, 0.2546, 0], ["O", "4g", 0.2502, 0.6778, 0], ["O", "8h", 0.2029, 0.7045, 0.3613]]}}, "measured": ["Measured at an unlisted temperature: a = 4.497 Å, b = 5.398 Å and c = 8.416 Å (Zeitschrift für Kristallographie 166, 129, 1984; COD 9011448). The relaxed volume is 0.1% smaller. In the measured cell, the relaxed fractional coordinates put every atom within 0.01 Å of its measured place."], "notes_on_the_results": {"notes": ["Relaxed Mg₃(BO₃)₂: space group Pnnm, 22 atoms in the primitive cell, 9.28 Å³ per atom, 3.10 g/cm³", "Neighbours: Mg1 has 6 O (2 at 2.07 and 4 at 2.09 Å) [MgO₆ octahedron, angles 68 to 112°]. Mg2 has 6 O (2 at 2.05, 2 at 2.12 and 2 at 2.17 Å) [MgO₆ octahedron, angles 82 to 105°]. B has 3 O (1 at 1.37 and 2 at 1.39 Å). O1 has 1 B at 1.37 Å and 3 Mg (1 at 2.07 and 2 at 2.17 Å). O2 has 1 B at 1.39 Å and 3 Mg (1 at 2.05, 1 at 2.09 and 1 at 2.12 Å). The shortest Mg–Mg distance is 3.12 Å.", "Formation energy: −2.764 eV per atom, from hcp Mg (space group P6_3/mmc), α-rhombohedral B (space group R-3m) and O₂ molecules.", "Magnetism: no moments.", "r²SCAN had relaxed the crystal to 9.27 Å³ per atom.", "Band gap (PBE0): 8.01 eV, indirect, from a point near k = (0.43, 0, 0) to Γ. The least direct gap is 8.36 eV, at Γ. On this structure r²SCAN's gap is 6.18 eV, and its least direct gap is 6.51 eV. Here k is in the reciprocal axes of the conventional cell."]}, "run_times": {"this_calculation": ["The learned potential PET-MAD, first guess at the structure, which DFT may not use (22 atoms): 10 s on 4 vCPUs (Intel Xeon).", "r²SCAN single point, 4 runs (22 atoms): from 5 s (18 k-points) to 15 s (180 k-points) on 4 vCPUs, summing to 39 s.", "r²SCAN relaxation (22 atoms, 48 k-points, 6 steps): 8 s on 4 vCPUs (AMD EPYC 9R45).", "PBE0 relaxation (22 atoms, 18 k-points, 4 steps): 32 s on 16 vCPUs (Intel Xeon).", "r²SCAN single point with band energies (22 atoms, 48 k-points, bands at 86 k-points): 6 s on 16 vCPUs (AMD EPYC).", "r²SCAN single point with band energies (22 atoms, 48 k-points, bands at 16 k-points): 11 s on 4 vCPUs (AMD EPYC).", "PBE0 single point with band energies (22 atoms, 32 k-points, bands at 1 k-point): 16 s on 16 vCPUs (AMD EPYC).", "Together these used 19 vCPU-minutes."]}}